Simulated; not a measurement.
{"formula": "Bi2B8O15", "space_group": "P2_1", "property": "piezoelectric response", "method": {"name": "r²SCAN, from the Berry phases and stresses of strained cells, the Born charges and the vibrations at Γ, at 0 K", "program": "dft", "known_error": "In our tests of r²SCAN on three crystals like wurtzite, d₃₃ was 2 to 20% from the measured one, and a soft crystal's coefficients, or those whose electrons' and atoms' parts largely cancel, can be much further off."}, "notes": ["The coefficients are the independent ones of one domain, in Voigt's notation, with x along a and y in the plane of a and b. e is for a held strain, and d for a free crystal. Both change sign in the inverted crystal.", "The values leave out spin–orbit coupling.", "The remaining notes are on the crystal's structure and ground state.", "With spin–orbit coupling a gap in r²SCAN is usually too narrow, so it needn't be nearer the real one than the gap without."], "caution": "Some of these results are doubtful; see the notes after them.", "values": {"largest_longitudinal_e_C_per_m2": null, "largest_longitudinal_d_pC_per_N": null, "largest_shear_d_pC_per_N": null, "size_of_hydrostatic_d_pC_per_N": null, "largest_longitudinal_g_mV_m_per_N": null, "largest_thickness_coupling_k2_percent": null, "largest_shear_thickness_coupling_k2_percent": null, "largest_clamped_film_e31f_C_per_m2": null, "largest_harvesting_figure_GPa": null, "e_C_per_m2": null, "d_pC_per_N": null}, "structure": {"cell": {"a": 4.324, "b": 22.235, "c": 6.489, "beta": 105.02}, "sites": [["Bi", "2a", 0.112, 0, 0.3948], ["Bi", "2a", 0.3243, 0.1366, 0.165], ["B", "2a", 0.0442, 0.3204, 0.2809], ["B", "2a", 0.0658, 0.2944, 0.9301], ["B", "2a", 0.072, 0.1385, 0.5827], ["B", "2a", 0.1153, 0.2513, 0.588], ["B", "2a", 0.1876, 0.8861, 0.0107], ["B", "2a", 0.216, 0.4979, 0.2349], ["B", "2a", 0.349, 0.6354, 0.2017], ["B", "2a", 0.3632, 0.9958, 0.9821], ["O", "2a", 0.0867, 0.3063, 0.4884], ["O", "2a", 0.0995, 0.096, 0.4169], ["O", "2a", 0.1048, 0.1987, 0.4852], ["O", "2a", 0.1109, 0.0021, 0.7825], ["O", "2a", 0.1124, 0.8441, 0.1482], ["O", "2a", 0.1177, 0.8723, 0.7951], ["O", "2a", 0.1543, 0.2522, 0.8064], ["O", "2a", 0.1601, 0.2838, 0.1468], ["O", "2a", 0.1728, 0.641, 0.9963], ["O", "2a", 0.2435, 0.6344, 0.3805], ["O", "2a", 0.3251, 0.1304, 0.7819], ["O", "2a", 0.3209, 0.4971, 0.0551], ["O", "2a", 0.3242, 0.9378, 0.0918], ["O", "2a", 0.3392, 0.0405, 0.1433], ["O", "2a", 0.3933, 0.4944, 0.4403]], "relaxed_in": "r²SCAN", "starting_structure": "a calculated one from the Materials Project"}, "ground_state": {"method": "r²SCAN", "program": "dft", "energy_above_hull_meV_per_atom": 10, "magnetic_order": "none"}, "notes_on_the_results": {"notes": ["The numbers that follow are only as calculated, and are too unsure to count as results. A small error in the forces would change the coefficients e by more than a quarter, mostly through the vibration at 16 cm⁻¹. That vibration's kinetic energy is 66% Bi and 26% O.", "Piezoelectric stress coefficients, with x along a and y in the plane of a and b: e₁₄ = 0.01, e₁₆ = −0.02, e₂₁ = 0.02, e₂₂ = 0.05, e₂₃ = −0.03, e₂₅ = 0.02, e₃₄ = −0.02 and e₃₆ = 0.02 C/m². Strain coefficients, for a free crystal, as calculated but too unsure to count: d₁₄ = −0.8, d₁₆ = −4.5, d₂₁ = 0.2, d₂₂ = 2.9, d₂₃ = −0.2, d₂₅ = 0.4, d₃₄ = 0.4 and d₃₆ = 5.0 pC/N.", "Elastic constants, with the atoms free and no field: C₁₁ = 135, C₁₂ = 1.5, C₁₃ = 33.7, C₂₂ = 17.8, C₂₃ = 1.6, C₃₃ = 145, C₄₄ = 26.8, C₅₅ = 43.9, C₆₆ = 4.4, C₁₅ = −21.1, C₂₅ = 2.0, C₃₅ = −39.4 and C₄₆ = −6.0 GPa.", "The longitudinal e is largest in size along b, at +0.05 C/m². Of that, −0.10 comes from the electrons with the atoms held, and +0.15 from the atoms' shifts, to which the vibration at 16 cm⁻¹ (66% Bi and 26% O, by kinetic energy) gives +0.09.", "The coupling k² of a plate's longitudinal thickness vibration is too unsure to count as a result, since a strain or a vibration is so soft that a small error in its stiffness would change it by more than a quarter. A shear thickness vibration's k² is up to 0.2%, with the normal along (x, y, z) = (0.39, 0.88, 0.26). Its motion is along (x, y, z) = (−0.20, 0.92, −0.32), with an e of 0.03 C/m² in size and a stiffness at zero field of 13.1 GPa. The static permittivity along that normal is 5.1.", "In a film that its substrate holds in the plane, the transverse coefficient e₃₁,f, which is the charge on its faces for a stretch in the plane, is up to 0.07 C/m² in size, with the film's normal along (x, y, z) = (−0.08, 0.80, 0.59). With that normal, e₃₁,f is +0.07 C/m² for a stretch along (x, y, z) = (0.61, 0.51, −0.61), against +0.03 for one across that. Of the +0.07, −0.15 comes from the electrons with the atoms held, and +0.22 from the atoms' shifts. The harvesting figure e₃₁,f²/ε is up to 0.08 GPa, with the normal along (x, y, z) = (−0.06, 0.83, 0.55), where the film's relative permittivity is 6.4.", "The strain coefficients d are too unsure to count one by one, since together they would change by more than a quarter with C₁₁, C₂₂, … C₆₆ each 1 GPa stiffer and the vibrations stiffer by their likely error. Most of that change comes from the vibrations, the lowest of which is at 16 cm⁻¹. So stiffened, the largest longitudinal d would be 0.8 pC/N, a plate's largest voltage coefficient g would be 12.5 mV m/N and the largest shear coefficient would be 2.0 pC/N. The hydrostatic coefficient is too unsure to count as a result, since a small error in the forces would change it by more than a quarter. For a field along the polar axis, in whichever sense gives the larger result, the least of the three principal strain coefficients is −0.2 pC/N. That is no further from zero than its error of 0.8 pC/N, so its sign isn't settled.", "No total e here reaches 0.1 C/m², and two programs' values can differ by 0.02 C/m², so e and the figures that follow from it are rough.", "Those oversensitive figures came out as follows: the longitudinal k² 0.4%, the largest longitudinal d 2.9 pC/N, a plate's largest g 66.4 mV m/N, the largest shear coefficient 6.1 pC/N and the hydrostatic coefficient 2.9 pC/N.", "The lowest vibration at Γ, at 16 cm⁻¹, is too near zero to tell whether the crystal would distort.", "The remaining notes are on the crystal's structure and ground state.", "The ground state's band edges weren't searched for again with spin–orbit coupling, so its gap with that may be too wide.", "Without spin–orbit coupling, a wide gap in r²SCAN of an oxide of Bi is typically within about 10% of the measured edge of absorption."]}, "run_times": {"this_property": ["r²SCAN DFPT Γ-point phonons, permittivity and Born charges with their ground state (50 atoms, 21 k-points, further k-points of its own for the field's response): 6.7 min on 16 vCPUs (AMD EPYC).", "r²SCAN single point with Berry-phase polarisation, 9 runs (50 atoms, 48 k-points): 33 to 77 s each on 16 vCPUs (Intel Xeon), summing to 7.2 min.", "Together these used 3.7 vCPU-hours."]}}